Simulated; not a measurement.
{"formula": "LaAgSn2", "space_group": "P4/nmm", "property": "plasma frequency and Fermi velocity", "method": {"name": "r²SCAN", "program": "The DFT code and BoltzTraP2 26.3.1", "known_error": "In our tests on 28 metals, its plasma frequencies missed the measured ones by 13% in the median and were mostly too high, most of all in the magnets Fe and FeSn, at 1.7 and 2.6 times the measured."}, "notes": ["BoltzTraP2 interpolated the bands from 1560 irreducible k-points. The sums over the Fermi surface are at 300 K, without spin–orbit coupling. The plasma frequency is Drude's, unscreened. All electrons are taken to have one mean free path λ, which isn't calculated. Correlations that make electrons heavier are left out."], "values": {"plasma_frequency_eV": 3.98, "rms_fermi_velocity_1e5_m_per_s": 5.65, "resistivity_times_mean_free_path_1e-16_ohm_m2": 19.0, "lowest_plasma_frequency_eV": 2.53, "highest_plasma_frequency_eV": 4.53, "resistivity_times_mean_free_path_along_best_axis_1e-16_ohm_m2": 14.9, "resistivity_times_mean_free_path_along_worst_axis_1e-16_ohm_m2": 41.7}, "structure": {"origin_choice": 2, "cell": {"a": 4.572, "c": 10.172}, "sites": [["La", "2c", 0.25, 0.25, 0.2451], ["Ag", "2a", 0.75, 0.25, 0], ["Sn", "2b", 0.75, 0.25, 0.5], ["Sn", "2c", 0.25, 0.25, 0.8276]], "relaxed_in": "r²SCAN", "starting_structure": "a calculated one from the Alexandria database"}, "ground_state": {"method": "r²SCAN", "program": "dft", "energy_above_hull_meV_per_atom": 85, "magnetic_order": "none"}, "notes_on_the_results": {"notes": ["The plasma frequency is 4.53 eV in the ab plane and 2.53 along c, with a root mean square of 3.98. On their own k-mesh, these sums have 0.50 states per eV and atom at the Fermi level.", "The resistivity times λ is 14.9 × 10⁻¹⁶ Ω m² in the ab plane and 41.7 along c, with a harmonic mean of 19.0."]}, "run_times": {"this_property": ["r²SCAN single point with band energies, 2 runs (8 atoms, 216 k-points): 25 s (bands at 50 k-points) and 34 s (bands at 105 k-points) on 4 vCPUs (Intel Xeon).", "r²SCAN single point with band energies, 7 runs (8 atoms, 216 k-points): from 16 s (bands at 252 k-points) to 48 s (bands at 1,560 k-points) on 16 vCPUs (Intel Xeon), summing to 3.2 min.", "BoltzTraP2, band interpolation and Boltzmann transport, 5 runs (8 atoms, 5 bands): from 5 s (50 irreducible k-points) to 18 s (1,560 irreducible k-points) on 4 vCPUs (Intel Xeon), summing to 40 s.", "Together these used 58 vCPU-minutes."]}}